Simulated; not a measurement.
{"formula": "LaC6N9", "space_group": "Cmcm", "property": "dielectric response", "method": {"name": "r²SCAN perturbation theory, at 0 K", "program": "dft", "known_error": "In our tests against measurements, in r²SCAN, electronic permittivities of main-group and closed-shell compounds were typically 4% too high (65 crystals), and static ones under 20 were 4% off (85, mostly measured at room temperature)."}, "notes": ["The indices and the reflectance, at normal incidence, hold well below the gap and above the vibrations, and the polarisability is by Clausius and Mossotti's relation. A single permittivity is a mean over directions, and the single index and the reflectance follow from the mean electronic permittivity. The principal indices are listed lowest first, and the birefringence is their spread.", "Tensors have x along a and y in the plane of a and b, and a Born tensor is that of the atom at its site's listed position, with a row for each direction of the field. An element's sites are numbered in the structure's order.", "The listed frequencies are harmonic, at Γ and transverse, with each degenerate set given once. Stability away from Γ wasn't calculated.", "The remaining notes are on the crystal's structure and ground state.", "The gap in r²SCAN is typically 20 to 30% too narrow, by our tests."], "structure": {"cell": {"a": 7.965, "b": 11.714, "c": 10.372}, "sites": [["La", "4c", 0, 0.2131, 0.25], ["C", "8g", 0.1408, 0.9137, 0.25], ["C", "16h", 0.1418, 0.3556, 0.5497], ["N", "4c", 0, 0.9696, 0.25], ["N", "8f", 0, 0.3412, 0.0098], ["N", "8g", 0.2284, 0.3692, 0.25], ["N", "16h", 0.225, 0.1349, 0.0949]], "relaxed_in": "r²SCAN", "starting_structure": "a calculated one from the Materials Project"}, "values": {"static_permittivity": 5.56, "electronic_permittivity": 2.98, "ionic_permittivity": 2.58, "refractive_index": 1.73, "principal_refractive_indices": [1.531, 1.56, 2.037], "birefringence": 0.506, "reflectance_below_the_gap": 0.071, "electronic_polarisability_Å3_per_formula_unit": 22.9, "static_permittivity_tensor": [[7.87, 0, 0], [0, 4.04, 0], [0, 0, 4.77]], "electronic_permittivity_tensor": [[4.15, 0, 0], [0, 2.34, 0], [0, 0, 2.43]], "born_charges_e": [{"site": "La", "mean": 4.78, "tensor": [[6.25, 0, 0], [0, 3.88, 0], [0, 0, 4.22]]}, {"site": "C1", "mean": 1.38, "tensor": [[3.04, -1.26, 0], [-1.07, 0.76, 0], [0, 0, 0.33]]}, {"site": "C2", "mean": 1.34, "tensor": [[3.02, 0.31, 1.1], [0.14, 0.35, 0.03], [0.93, 0.1, 0.66]]}, {"site": "N1", "mean": -1.68, "tensor": [[-3.43, 0, 0], [0, -1.38, 0], [0, 0, -0.22]]}, {"site": "N2", "mean": -1.64, "tensor": [[-3.49, 0, 0], [0, -0.36, 0.14], [0, 0.32, -1.07]]}, {"site": "N3", "mean": -1.33, "tensor": [[-2.34, -1.02, 0], [-0.81, -1.04, 0], [0, 0, -0.61]]}, {"site": "N4", "mean": -1.32, "tensor": [[-2.33, 0.14, 0.92], [0.07, -0.66, -0.08], [0.72, -0.1, -0.98]]}], "infrared_active_frequencies_cm-1": [76, 84, 104, 106, 137, 143, 152, 158, 165, 183, 190, 190, 217, 221, 229, 242, 254, 511, 520, 530, 532, 537, 543, 677, 685, 694, 976, 977, 993, 1385, 1389, 2235, 2240, 2300, 2303, 2317], "permittivity_that_each_adds": [0.09, 0.01, 0.03, 0.06, 0.52, 0.2, 0.18, 0.0, 0.33, 0.23, 0.01, 0.04, 0.02, 0.04, 0.02, 0.51, 0.02, 0.02, 0.02, 0.01, 0.03, 0.01, 0.0, 0.02, 0.0, 0.01, 0.0, 0.0, 0.0, 0.01, 0.01, 0.11, 0.02, 0.01, 0.01, 0.0], "other_optical_frequencies_cm-1": [48, 54, 79, 82, 85, 86, 94, 114, 117, 132, 135, 136, 136, 147, 169, 174, 178, 184, 198, 198, 203, 211, 216, 221, 223, 225, 231, 243, 509, 515, 516, 521, 530, 533, 541, 543, 545, 545, 546, 547, 683, 684, 694, 973, 977, 994, 1385, 1387, 1391, 1394, 2228, 2228, 2232, 2252, 2297, 2298, 2306], "highest_polar_longitudinal_frequency_cm-1": 2340}, "ground_state": {"method": "r²SCAN", "program": "dft", "energy_above_hull_meV_per_atom": 279, "magnetic_order": "none"}, "notes_on_the_results": {"notes": ["Of the 2.58 that the ions add to the mean permittivity, 0.52 comes from the vibration at 137 cm⁻¹ (kinetic energy 52% N, 33% La and 16% C), 0.51 from that at 242 cm⁻¹ (58% N, 25% La and 17% C) and 0.33 from that at 165 cm⁻¹ (82% N and 15% La). The polar vibrations' mean frequency, weighted by what each adds and taken over inverse squares, is 171 cm⁻¹. That leaves out those under 104 cm⁻¹, which together add only 0.10.", "The lowest optical vibration's kinetic energy is 64% La and 26% N, and the highest one's 66% C and 34% N.", "The structure's symmetry forbids piezoelectricity."]}, "run_times": {"this_property": ["r²SCAN DFPT Γ-point phonons, permittivity and Born charges with their ground state (32 atoms, 24 k-points, further k-points of its own for the field's response): 65 s on 16 vCPUs (AMD EPYC)."]}}